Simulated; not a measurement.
{"formula": "Ba8GeN2", "space_group": "C2/m", "property": "orbital make-up of the electronic states", "method": {"name": "r²SCAN+rVV10, with Löwdin's projections of the states", "program": "our DFT code", "known_error": "In our tests on 61 crystals, our DFT code and VASP agreed within 0.05 eV on a centre and 1 point on a share nine times in ten, but another choice of orbitals often changes a share by 10 to 60% of itself, and typically moves a centre by 0.1 eV, or by 0.3 for an early metal's d and 0.7 for a metal's p."}, "notes": ["Our DFT code projects the states on free atoms' orbitals, made orthogonal by Löwdin's method, and our own script averages over energy, so counts and shares are approximate.", "A shell's centre is the mean energy of the middle 80% of its filled states, over all its element's atoms, and its marks are the means around their 10% and 90% points. Its count includes its share of the bonds, so a formally empty shell has one too.", "What a shell has below the lowest energy that is counted, as in the 2s bands of N, O and F, is left out, so its count can be short.", "Energies are from the Fermi level, and states are counted down to −12 eV, or −17 for Ba 5p and Ge 4s. A shell may have gaps between its marks, so its centre is a mean and needn't be a level. Weight in a distant band can pull a mark far out, and the centre too.", "Densities of states are of both spins, and are converged to about 5%, except beside narrow peaks and in dips. Those at the Fermi level are averaged over about 0.1 eV, so beside a steep edge they take in its tail.", "The rest of the states lies in shells that aren't named, such as most elements' outer s, or in no orbital, as between the atoms. Most metals' empty p shells aren't projected on, so their neighbours' counts and shares take in part of that weight.", "The empty d shell of Ba is projected on for the shares, and not for the counts.", "The d shell of Ba is wide enough to take in part of the neighbours' states, so its weight at the Fermi level can be too high.", "These states are calculated without spin–orbit coupling, which would split Ba 5p.", "The remaining notes are on the crystal's structure and ground state.", "r²SCAN+rVV10 can give a metal moments that are too large, or that the real one lacks, and can choose the wrong order."], "caution": "The crystal's structure or ground state is in some doubt; see the notes after the results.", "values": {"filled_shells": {"Ba 5p": {"electrons_per_atom": 6.0, "centre_eV": -14.11, "lower_mark_eV": -14.7, "upper_mark_eV": -13.4}, "Ge 4s": {"electrons_per_atom": 1.8, "centre_eV": -7.2, "lower_mark_eV": -7.7, "upper_mark_eV": -6.4}, "Ge 4p": {"electrons_per_atom": 4.0, "centre_eV": -0.86, "lower_mark_eV": -1.5, "upper_mark_eV": -0.4}, "N 2p": {"electrons_per_atom": 4.7, "centre_eV": -2.0, "lower_mark_eV": -2.2, "upper_mark_eV": -1.5}}, "states_at_the_fermi_level_per_eV_per_atom": 0.42, "mean_states_per_eV_per_atom_in_ranges_from_the_fermi_level": {"−1.5 to 0 eV": 0.67, "−0.3 to 0 eV": 0.48, "0 to 0.3 eV": 0.63, "0 to 1.5 eV": 1.13}, "shares_at_the_fermi_level_percent": {"Ba 5d": 57, "Ge 4p": 7, "N 2p": 3, "the rest": 33}, "states_at_the_fermi_level_per_eV_per_atom_of_its_element": {"Ba 5d": 0.33, "Ge 4s": 0.012, "Ge 4p": 0.33, "N 2p": 0.07}}, "structure": {"cell": {"a": 16.901, "b": 9.545, "c": 7.178, "beta": 94.68}, "sites": [["Ba", "4i", 0.1692, 0, 0.2724], ["Ba", "4i", 0.311, 0, 0.7486], ["Ba", "8j", 0.0999, 0.2076, 0.7426], ["Ge", "2a", 0, 0, 0], ["N", "4i", 0.1736, 0, 0.6243]], "relaxed_in": "r²SCAN+rVV10", "starting_structure": "a calculated one from the Alexandria database"}, "ground_state": {"method": "r²SCAN+rVV10", "program": "our DFT code", "energy_above_hull_meV_per_atom": 106, "magnetic_order": "ferromagnetic", "kind_of_order_is_decided_in_this_method": false}, "notes_on_the_results": {"notes": ["Within 1.5 eV of the Fermi level the density of states, per eV and atom and averaged over about 0.1 eV, is highest (1.75) at +0.90 eV. It stays above half of that from +0.38 to +1.38 eV. Within 1.5 eV of the Fermi level it is lowest (0.37) at −1.40 eV.", "The remaining notes are on the crystal's structure and ground state.", "The magnetic order is undecided, since no order with opposed spins was tried."]}, "run_times": {"this_property": ["Our DFT code, r²SCAN+rVV10 single point with density of states, 4 runs (11 atoms, 5×5×5 k-mesh, 576-point k-mesh for the density of states, spin-polarised): 6.3 to 9.5 min each on 16 vCPUs (AMD EPYC), summing to 32 min.", "Our DFT code, r²SCAN+rVV10 single point with density of states, 2 runs (11 atoms, 392 k-points, 576-point k-mesh for the density of states, spin-polarised): 6.8 to 7.3 min each on 32 vCPUs (AMD EPYC).", "Our DFT code, r²SCAN+rVV10 single point with density of states, with its SCF unconverged, 2 runs (11 atoms, 392 k-points, 576-point k-mesh for the density of states, spin-polarised): 5.2 to 5.3 min each on 16 vCPUs (AMD EPYC).", "Together these used 19 vCPU-hours.", "Of these, the runs added for the analysis of the shells (methods run: r²SCAN+rVV10) used 9.4 vCPU-hours.", "Of these, the runs added for the analysis of the Fermi level (methods run: r²SCAN+rVV10) used 9.4 vCPU-hours.", "A calculation may also rest on runs that weren't added for it."]}}